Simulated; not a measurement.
{"formula": "Rb2Co3S4", "space_group": "Ibam", "property": "orbital make-up of the electronic states", "method": {"name": "r²SCAN, with Löwdin's projections of the states", "program": "our DFT code", "known_error": "In our tests on 61 crystals, our DFT code and VASP agreed within 0.05 eV on a centre and 1 point on a share nine times in ten, but another choice of orbitals often changes a share by 10 to 60% of itself, and typically moves a centre by 0.1 eV, or by 0.3 for an early metal's d and 0.7 for a metal's p."}, "notes": ["Our DFT code projects the states on free atoms' orbitals, made orthogonal by Löwdin's method, and our own script averages over energy, so counts and shares are approximate.", "A shell's centre is the mean energy of the middle 80% of its filled states, over all its element's atoms, and its marks are the means around their 10% and 90% points. Its count includes its share of the bonds, so a formally empty shell has one too.", "Energies are from the valence-band top, and states are counted down to −12 eV, or −17 for Rb 4p and S 3p. A shell may have gaps between its marks, so its centre is a mean and needn't be a level. Weight in a distant band can pull a mark far out, and the centre too.", "The shares of the highest filled and the lowest empty state are means over any states that are degenerate with them. Those within 0.3 eV can differ, since a flatter band nearby can outweigh that state.", "The rest of the states lies in shells that aren't named, such as most elements' outer s, or in no orbital, as between the atoms. Most metals' empty p shells aren't projected on, so their neighbours' counts and shares take in part of that weight.", "These states are calculated without spin–orbit coupling, which would split Rb 4p.", "The remaining notes are on the crystal's structure and ground state.", "r²SCAN's large moments can open a gap in a chalcogenide or pnictide of Fe, Co or Ni that is really a metal, as FeSe is, though a real gap may also be over twice as wide.", "r²SCAN can choose the wrong magnetic order, or give one to a crystal that really has none."], "caution": "The crystal's structure or ground state is in some doubt; see the notes after the results.", "structure": {"cell": {"a": 5.568, "b": 11.051, "c": 13.331}, "sites": [["Rb", "8j", 0.2339, 0.3786, 0], ["Co", "4a", 0, 0, 0.25], ["Co", "8g", 0, 0.2656, 0.25], ["S", "16k", 0.2242, 0.1314, 0.1557]], "relaxed_in": "r²SCAN", "starting_structure": "a calculated one from the Materials Project"}, "values": {"filled_shells": {"Rb 4p": {"electrons_per_atom": 6.0, "centre_eV": -11.41, "lower_mark_eV": -11.7, "upper_mark_eV": -11.2}, "Co 3d": {"electrons_per_atom": 7.5, "centre_eV": -2.42, "lower_mark_eV": -4.5, "upper_mark_eV": -0.4}, "S 3p": {"electrons_per_atom": 5.0, "centre_eV": -3.24, "lower_mark_eV": -5.0, "upper_mark_eV": -0.9}}, "shares_within_0.3_eV_of_the_valence_band_top_percent": {"Co 3d": 68, "S 3p": 29, "the rest": 3}, "shares_within_0.3_eV_of_the_conduction_band_bottom_percent": {"Co 3d": 77, "S 3p": 14, "the rest": 9}, "shares_of_the_highest_filled_state_percent": {"Co 3d": 73, "S 3p": 25, "the rest": 2}, "shares_of_the_lowest_empty_state_percent": {"Co 3d": 72, "S 3p": 15, "the rest": 13}}, "ground_state": {"method": "r²SCAN", "program": "our DFT code", "energy_above_hull_meV_per_atom": 0, "magnetic_order": "antiferromagnetic"}, "notes_on_the_results": {"notes": ["The highest energy at which Rb 4p holds most of the states is −11.14 eV, and the next band begins 5.60 eV above that.", "The remaining notes are on the crystal's structure and ground state.", "Learned potentials relaxed some other structures of this formula and put them higher, and DFT didn't calculate them, so one may still be lower.", "A non-collinear magnetic order, of which none was calculated, is likely to be lower.", "In its magnetic order, a distortion strains the crystal by up to 0.4% and shifts atoms by up to 0.03 Å, which is averaged out in the structure that is given."]}, "run_times": {"this_property": ["Our DFT code, r²SCAN single point with density of states (36 atoms, 48 k-points, 294-point k-mesh for the density of states, spin-polarised): 10 min on 16 vCPUs (AMD EPYC)."]}}